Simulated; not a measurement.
{"what": "the N 1s, In 3d and O 1s XPS lines at a defect", "defect": "a vacancy of O", "passivant": "2 N in place of 2 O beside it", "place": "1.2 Å into the amorphous InGaZnO₄ from interface 1, amorphous InGaZnO₄ under amorphous SiO₂", "stack": "amorphous SiO₂ on amorphous InGaZnO₄ (model 2)", "series": ["XPS lines: the passivants of one O vacancy (at O76, a vacancy of O) in a stack of amorphous SiO₂ on amorphous InGaZnO₄ (model 2), by the passivant", "XPS lines: 2 N in place of 2 O beside it at the O vacancy of amorphous InGaZnO₄ in a stack of amorphous SiO₂ on amorphous InGaZnO₄ (model 2), by its depth at interface 1, amorphous InGaZnO₄ under amorphous SiO₂"], "model": "The clean cell has 245 atoms and is 11.0 × 11.0 Å in the plane. It repeats 14 Å of amorphous InGaZnO₄ and 13 Å of amorphous SiO₂, with no vacuum. The periodic stack has 14 Å of amorphous InGaZnO₄ and 13 Å of amorphous SiO₂, with two abrupt interfaces and no hydrogen. Both glasses were melted and quenched together, with walls to keep their cations from mixing, on the learned potential NEP89, and then annealed on the learned potential PET-MAD, while a restraint kept the layers from polarising along the normal. This one was chosen from 8 that r²SCAN relaxed, by their energies, gaps, built-in fields and odd coordinations. r²SCAN aged it by keeping whichever of 280 local disturbances lowered it, and relaxed its atoms and its period at a fixed area. It is one model of many possible local structures.", "method": "XPS binding energies by ΔSCF in VASP 6.6.1, with plane waves to 420 eV and PAW potentials, in the screened hybrid HSE06, the meta-GGA r²SCAN and the GGA PBEsol, each self-consistent. A binding energy is the total energy with one core electron taken from one atom, less the ground state's, with the atoms held. The valence electrons relax about the hole. The hole is spherical and has no spin, and the other core electrons are frozen, so there are no multiplets, spin–orbit splittings, satellites or widths. The structures were relaxed beforehand in our DFT code's HSE06. The runs have the one k-point (¼, ¼, ¼). The electron leaves the cell, and the hole's periodic images are removed by this study's own solution of Komsa and Pasquarello's model, with the layers' calculated optical permittivities. That leaves a lone hole at its nearest interface, with the thick layer on each side going on for ever, and with any layer of under 8.5 Å between them as it is. No layer has free carriers. The defect has the lowest form that a search found near its site, from starts that were built by rule or proposed by learned potentials. It's named as it was built, and its bonds show what it became. Only a few of the added and near atoms have a hole. Most near ones were picked for a bond to an added atom or for the largest change of their potential in our DFT code, so they aren't typical. Each charge has the spin that a search for lower electronic states found in our DFT code, and keeps it with the hole. Of the charges that stayed at the defect, those given are up to three that HSE06 has lowest as the Fermi level crosses the upper half of the gap of amorphous InGaZnO₄, with the one at its top, and the neutral one of a bare O vacancy. None under −4 was tried, and those over +4 only for some impurities and added protons. The defect's own images are removed by that model too, with static permittivities, and its cell is lined up with the clean stack at the far atoms. The PAW files are Ga_d, In_d, N, O, Si_GW and Zn. VASP's warning from BRMIX comes once, as a charged cell's run starts from neutral atoms' densities, and is harmless there. Where mixing didn't settle, a run went on by direct minimisation, and any error from FEXCP is that first try's.", "known_errors": "Against measurements, this study's HSE06 values (r²SCAN's at metals) were off on average by 0.32 eV (28.4%) in 55 shifts of atoms at interfaces or defects (with the right sign in 50 of the 51 of 0.3 eV or more), 0.33 eV (12.1%) in 16 shifts between layers (with the right sign in 16 of the 16 of 0.3 eV or more) and 0.42 eV (42% of a typical shift of 1 eV) in 38 lines counted from another element's or from a metal's Fermi level. Our marks are 25% with nine right signs in ten for each of the first two groups, and 0.5 eV for the third. By those, the first misses. Without GeO₂'s values, whose miss led us to change Ge's PAW file, the first group was 0.29 eV (26.6%) off, and the first misses. 49 more measured values have no calculated one. A measured peak's assignment to a bonding is itself often inferred, and some were measured on another shell, as Ga's and Ge's 3d. Of the shifts in the first two groups, In's 2 were 0.20 eV (41%) off, too small; O's 12 were 0.50 eV (32.1%) off. As a test of the frozen core, HSE06's shifts between gas molecules were set against all-electron ΔSCF in PySCF: N 1s was, on average over 5 shifts, 0.07 eV (2%) off; In 3d was, in one shift, within 0.01 eV (1%); O 1s was, on average over 15 shifts, 0.02 eV (1%) off. In r²SCAN, a cell of twice the area moved six shifts in three clean stacks by up to 0.04 eV (4% of a shift of 1 eV), and a 4 × 4 mesh of k-points by up to 0.01. A shift between two layers includes this model's interface dipole. Its error can only be judged from the band offsets, which have the functional's own error too. In our DFT code's HSE06 its barrier for holes from amorphous InGaZnO₄ into amorphous SiO₂, as a mean over its interfaces, is 0.48 eV (30%) under one laboratory's measurement. Over this study's defects the size checks average 0.02, 0.03 and 0.07 eV at charges 0, ±1 and ±2 (about 9, 3 and 6% of the initial-state changes), though far-reaching forms have none. At ±3 and ±4, where few have one, the correction for the defect's images averages 0.4 eV (25%). No higher charge has one, so those are the least sure. ", "notes": ["With the defect in charge 0, O134 lies 1.5 Å from its own site in the clean stack; N246 lies 1.8 Å from the site of O77, on which it was put; 7 bonds beyond the defect's own atoms have formed or broken, so the changes include a rearrangement of the stack."], "conventions": "A shift is positive where the binding energy is higher, and counts from a layer's mean line in the clean stack: In 3d and O 1s from that of the amorphous InGaZnO₄. A mean line is that of the layer's regular inner atoms, with their mean initial state and the mean screening of up to three of them. A shift's initial-state part is that of the core's Kohn–Sham level in the ground state, and its final-state part is the rest, which comes from how the hole is screened. Each binding energy is calculated as a difference from the same line in a gas, and put on an absolute scale by the measured N 1s at 405.56 eV in NH₃ (as given in Huang, J. Chem. Theory Comput., 20, 7990, 2024) and O 1s at 539.9 eV in H₂O (as given in Huang, J. Chem. Theory Comput., 20, 7990, 2024). A shift uses no measured value. The valence edge of amorphous InGaZnO₄ is its bulk's, at the layer's middle in the clean stack, in each functional's own bands, and a crystal's includes spin–orbit coupling. Its distance from this cell's last filled level is our DFT code's, with r²SCAN's for PBEsol. A measurement from the Fermi level is higher by that level's height over the edge. An IAO charge is an atom's charge in our DFT code's intrinsic atomic orbitals, in HSE06, without the hole. Atoms keep their numbers in the clean stack. A depth counts from the plane that divides two layers, which an interface's own atoms can lie on either side of. Interface 1 is amorphous InGaZnO₄ under amorphous SiO₂. Interface 2 is amorphous InGaZnO₄ over amorphous SiO₂. Added atoms follow the last. A change is an atom's binding energy with the defect, less its own in the clean stack. Places in Å count from the defect's centre, with z across the layers.", "mean_lines_of_the_clean_stack": [{"line": "In 3d", "layer": "amorphous InGaZnO₄", "inner_atoms": 8, "of_which_a_hole_counts_in_the_mean": 3, "shift_eV": "the zero", "In 3d binding energy from the valence edge of amorphous InGaZnO₄, less that of gaseous InCl₃ from the vacuum, eV": {"HSE06": -10.94, "r²SCAN": -10.19, "PBEsol": -9.98}, "standard_deviation_of_their_initial_state_shifts_in_PBEsol_eV": 0.25, "slope_of_the_layer's_initial_state_shifts_along_z_in_PBEsol_eV_per_nm": -0.07, "part of the line that is screening by the other layers, in the continuum model, eV": 0.05}, {"line": "O 1s", "layer": "amorphous InGaZnO₄", "inner_atoms": 46, "of_which_a_hole_counts_in_the_mean": 3, "shift_eV": "the zero", "O 1s binding energy from the valence edge of amorphous InGaZnO₄, eV": {"HSE06": 527.93, "r²SCAN": 528.75, "PBEsol": 529.07}, "standard_deviation_of_their_initial_state_shifts_in_PBEsol_eV": 0.33, "slope_of_the_layer's_initial_state_shifts_along_z_in_PBEsol_eV_per_nm": -0.07, "part of the line that is screening by the other layers, in the continuum model, eV": 0.04}, {"line": "O 1s", "layer": "amorphous SiO₂", "inner_atoms": 34, "of_which_a_hole_counts_in_the_mean": 3, "shift_eV": {"HSE06": 1.82, "r²SCAN": 1.83, "PBEsol": 1.73}, "O 1s binding energy from the valence edge of amorphous InGaZnO₄, eV": {"HSE06": 529.75, "r²SCAN": 530.58, "PBEsol": 530.8}, "standard_deviation_of_their_initial_state_shifts_in_PBEsol_eV": 0.21, "slope_of_the_layer's_initial_state_shifts_along_z_in_PBEsol_eV_per_nm": -0.48, "part of the line that is screening by the other layers, in the continuum model, eV": -0.09}], "the_same_atoms_in_the_clean_stack": [{"atom": "In24", "place": "1.8 Å into the amorphous InGaZnO₄ from interface 1", "bonds_angstrom": {"O76": 2.069, "O181": 2.141, "O79": 2.208, "O122": 2.229, "O99": 2.248, "O77": 2.292}, "iao_charge": 1.24, "In 3d shift, eV": {"HSE06": 0.09, "r²SCAN": 0.09, "PBEsol": 0.07}, "parts_of_PBEsol's_shift_eV": {"initial_state": -0.07, "final_state": 0.14}}, {"atom": "O134", "place": "1.7 Å into the amorphous SiO₂ from interface 1", "bonds_angstrom": {"Si168": 1.577, "In36": 1.997}, "bond_angles_degrees": [124], "iao_charge": -0.91, "O 1s shift, eV": {"HSE06": 0.3, "r²SCAN": 0.28, "PBEsol": 0.25}, "parts_of_PBEsol's_shift_eV": {"initial_state": -0.77, "final_state": 1.02}}], "with_the_defect": [{"charge": "0", "net_spin_moment_mu_B": 0, "Fermi levels at which our DFT code's HSE06 has it lowest of the charges that stayed at the defect, in eV over the valence edge of amorphous InGaZnO₄ where that layer comes nearest, in a gap of 2.62 eV": [1.28, 2.62], "place": "1.3 Å into the amorphous InGaZnO₄ from interface 1", "new_bonds_angstrom": {"Ga6–O202": 2.09, "Ga11–N246": 1.91, "Ga12–O106": 2.03, "In24–N246": 2.09, "In36–N247": 2.03, "Zn44–O120": 1.97, "Zn55–O127": 2.23, "Zn56–N246": 1.93, "Zn56–N247": 1.91, "Zn58–N246": 2.02, "Si157–N247": 1.68}, "broken_bonds_angstrom": {"Ga11–O110": 3.41, "In25–O119": 3.1, "In36–O120": 4.58, "Zn56–O86": 3.06}, "atoms_with_a_hole": [{"atom": "N246", "which": "added", "place": "2.2 Å into the amorphous InGaZnO₄ from interface 1", "bonds_angstrom": {"Ga11": 1.91, "Zn56": 1.933, "Zn58": 2.02, "In24": 2.093}, "iao_charge": -1.26, "N 1s binding energy from the valence edge of amorphous InGaZnO₄, eV": {"HSE06": 394.5, "r²SCAN": 395.21, "PBEsol": 395.72}}, {"atom": "N247", "which": "added", "place": "0.6 Å into the amorphous InGaZnO₄ from interface 1", "bonds_angstrom": {"Si157": 1.681, "Zn56": 1.91, "In36": 2.034}, "bond_angles_degrees": [108, 123, 125], "iao_charge": -1.27, "N 1s binding energy from the valence edge of amorphous InGaZnO₄, eV": {"HSE06": 393.86, "r²SCAN": 394.6, "PBEsol": 395.07}}, {"atom": "In24", "which": "bonded to the added N", "place": "1.6 Å into the amorphous InGaZnO₄ from interface 1", "bonds_angstrom": {"O181": 2.073, "N246": 2.093, "O79": 2.146, "O99": 2.248, "O122": 2.249}, "iao_charge": 1.16, "In 3d shift, eV": {"HSE06": 0.24, "r²SCAN": 0.24, "PBEsol": 0.25}, "parts_of_PBEsol's_shift_eV": {"initial_state": 0.2, "final_state": 0.05}, "change_eV": {"HSE06": 0.16, "r²SCAN": 0.15, "PBEsol": 0.18}, "parts_of_PBEsol's_change_eV": {"initial_state": 0.28, "final_state": -0.1}}, {"atom": "O134", "which": "4.0 Å from the defect's centre", "place": "0.5 Å into the amorphous SiO₂ from interface 1", "bonds_angstrom": {"Si168": 1.602, "In36": 2.146}, "bond_angles_degrees": [130], "iao_charge": -0.9, "O 1s shift, eV": {"HSE06": 0.77, "r²SCAN": 0.75, "PBEsol": 0.64}, "parts_of_PBEsol's_shift_eV": {"initial_state": -0.08, "final_state": 0.72}, "change_eV": {"HSE06": 0.48, "r²SCAN": 0.47, "PBEsol": 0.4}, "parts_of_PBEsol's_change_eV": {"initial_state": 0.69, "final_state": -0.29}}], "near_atoms_angstrom": {"Zn56": [0.24, -0.71, -0.54], "N246": [0.42, 1.19, -0.89], "N247": [-0.5, -1.88, 0.77], "Zn58": [1.78, 1.59, 0.55], "In24": [-0.97, 2.64, -0.3], "O131": [1.6, -1.88, -1.47], "Si157": [-1.68, -1.41, 1.86], "O113": [3.07, 0.14, -0.28], "O186": [-2.97, -0.79, 1.03], "O204": [-1.0, -0.47, 3.05], "O79": [-2.33, 2.02, 1.24], "Ga11": [1.18, 1.83, -2.52], "O122": [-2.62, 1.71, -1.52], "In36": [0.78, -3.44, 1.03], "O99": [0.74, 3.53, 0.84], "O134": [2.54, -2.51, 1.83], "O119": [1.28, 0.5, -3.87], "O183": [3.19, 2.76, -0.22], "O212": [0.76, 3.69, -2.35], "O177": [-2.39, -2.56, 2.76], "O90": [-1.42, -4.83, 1.14]}, "PBEsol's initial-state changes of the near atoms' lines, with no hole, eV": {"Zn56 2p": 0.29, "Zn58 2p": 0.05, "In24 3d": 0.28, "O131 1s": -0.46, "Si157 2p": -0.48, "O113 1s": -0.26, "O186 1s": -0.15, "O204 1s": -0.16, "O79 1s": 0.35, "Ga11 2p": 0.38, "O122 1s": 0.3, "In36 3d": 0.21, "O99 1s": 0.02, "O134 1s": 0.69, "O119 1s": 0.0, "O183 1s": -0.14, "O212 1s": 0.36, "O177 1s": -0.17, "O90 1s": 0.29}}], "agreement_of_the_functionals_on_the_changes": {"margin": 0.1, "all methods": {"on_each_atom's_sign": {"agree": 2, "disagree": 0}, "on_each_pair's_order": {"agree": 1, "disagree": 0}}, "r²SCAN against HSE06": {"on_each_atom's_sign": {"agree": 2, "disagree": 0}, "on_each_pair's_order": {"agree": 1, "disagree": 0}, "mean_difference": -0.01, "mean_absolute_difference_as_percent_of_the_mean_size": 3.1, "mean_absolute_difference_in_changes_between_atoms_as_percent_of_their_mean_size": 0.0}, "PBEsol against HSE06": {"on_each_atom's_sign": {"agree": 2, "disagree": 0}, "on_each_pair's_order": {"agree": 1, "disagree": 0}, "mean_difference": -0.03, "mean_absolute_difference_as_percent_of_the_mean_size": 15.6, "mean_absolute_difference_in_changes_between_atoms_as_percent_of_their_mean_size": 31.2}}, "median minutes for one hole on 32 CPUs, with each functional starting from the last one's orbitals": {"PBEsol": 6.5, "r²SCAN": 5.9, "HSE06": 62.9}, "run_times": ["single points of the ground state in VASP, in PBEsol, then r²SCAN, then HSE06, 2 runs (244 to 245 atoms): 4,567 to 6,120 s each on 32 vCPUs (AMD EPYC).", "single points with a core hole in VASP, in PBEsol, then r²SCAN, then HSE06, 15 runs (244 to 245 atoms): 3,062 to 6,563 s each on 32 vCPUs (AMD EPYC, Intel Xeon)."]}